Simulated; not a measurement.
{"formula": "Na3U3NpN8", "space_group": "R-3m", "property": "effective masses", "method": {"name": "r²SCAN without spin–orbit coupling or phonons, as the bare bands' conductivity masses, averaged over each edge's carriers at 300 K", "program": "The DFT code and BoltzTraP2 26.3.1"}, "notes": ["A carrier's mass is the harmonic mean over directions.", "The distance to the next band is the least at one k-point, among the states within 0.1 eV of the edge.", "The masses are averaged over magnetic domains.", "A density-of-states mass is that of one band with both spins which would hold as many carriers.", "The moments are held in their order, which a real crystal may have lost at 300 K. Another order, even of nearly the same energy, can halve or double a heavy mass.", "Values are capped at 50 mₑ. A heavier mass is only rough, and the interpolation's noise can make it far too light.", "In reality an actinide's 5f bands are much changed by spin–orbit coupling and by correlation, which are left out, so the figures for any edge that is made of them are only a rough guide.", "Coordinates of k are in the reciprocal axes of the conventional cell.", "The remaining notes are on the crystal's structure and ground state.", "A partly filled 5f shell has several states in r²SCAN, and a calculation can end in one that is up to 0.1 eV per atom above the lowest, with another gap and another ranking of the magnetic orders. In our tests against measurement, r²SCAN bound U₂N₃ too strongly, by 0.12 to 0.15 eV per atom, though it had UN's formation energy right.", "The ground state's moments on uranium and neptunium are the spins alone, without the orbital moments that spin–orbit coupling brings. The real moments on uranium and neptunium, and their order, may be quite different, or they may vanish.", "r²SCAN puts the filled 5f levels of uranium and neptunium too high and the empty ones too low, so the real gap may be much wider than r²SCAN's.", "The ground state's two gaps alone don't show whether spin–orbit coupling has inverted the bands.", "With spin–orbit coupling a gap in r²SCAN is usually too narrow, unless the bands are inverted, so it needn't be nearer the real one than the gap without.", "r²SCAN can choose the wrong magnetic order, or give one to a crystal that really has none."], "caution": "Some of these results are doubtful; see the notes after them.", "structure": {"cell": {"a": 7.003, "c": 16.891}, "sites": [["Na", "9d", 0.5, 0, 0.5], ["U", "9e", 0.5, 0, 0], ["Np", "3a", 0, 0, 0], ["N", "6c", 0, 0, 0.2724], ["N", "18h", 0.1603, 0.8397, 0.0574]], "relaxed_in": "r²SCAN", "starting_structure": "a calculated one from the Alexandria database"}, "values": {"electron_mass_mₑ": 7.6, "electron_masses_by_direction_mₑ": {"in the ab plane": 5.2, "along c": "over 50"}, "electron_density_of_states_mass_mₑ": 8.9, "effective_density_of_conduction_states_at_300_K_per_cm3": 6.7e+20, "conduction_bottom_at": "zone-boundary point k = (0.5, 0, 0.5)", "distance_to_the_next_conduction_band_of_its_spin_eV": 0.0, "distance_to_the_conduction_bottom_of_the_other_spin_eV": 0.13, "hole_mass_mₑ": 10, "hole_masses_by_direction_mₑ": {"in the ab plane": 8.4, "along c": 18}, "hole_density_of_states_mass_mₑ": 8.5, "effective_density_of_valence_states_at_300_K_per_cm3": 6.2e+20, "valence_top_at": "zone-boundary point k = (0, 0, 1.5)", "distance_to_the_next_valence_band_of_its_spin_eV": 0.14, "distance_to_the_valence_top_of_the_other_spin_eV": 0.15}, "ground_state": {"method": "r²SCAN", "program": "dft", "energy_above_hull_meV_per_atom": 74, "magnetic_order": "ferrimagnetic"}, "notes_on_the_results": {"notes": ["Electrons, whose edge lies at the zone-boundary point k = (0.5, 0, 0.5): 5.20 mₑ in the ab plane and 79 along c, with a harmonic mean of 7.55. Their density-of-states mass, that of one band with both spins which would hold as many carriers as all their valleys do, is 8.90 mₑ. At the edge's own wavevector, the next band of its spin lies 0.05 eV higher. Among the states within 0.1 eV of the edge, that vertical distance falls to zero. The other spin's edge lies about 0.13 eV higher.", "The gap of these bands, 0.56 eV, is well under HSE06's, 2.22, so their edges may be other states than the real ones, or have other shapes.", "A check of the slopes at some points suggests that the interpolation makes the holes about 10% too heavy."], "on_the_method": {"known_error": "We have no test on magnets or on bands as narrow as its electrons' and holes', whose masses depend strongly on the functional, and whose real carriers often hop as small polarons."}}, "run_times": {"this_property": ["r²SCAN single point with band energies, 6 runs (15 atoms, 196 k-points, spin-polarised): from 75 s (bands at 1 k-point) to 2.1 min (bands at 296 k-points) on 16 vCPUs (Intel Xeon), summing to 10 min.", "BoltzTraP2, band interpolation and Boltzmann transport (15 atoms, 15 bands, 429 irreducible k-points): 11 s on 4 vCPUs (AMD EPYC).", "Together these used 2.7 vCPU-hours."]}}